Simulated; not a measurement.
{"material": "amorphous Ti₆₂Ta₂₃Sc₁₀Zr₅ oxide", "nominal_atomic_percent": {"O": 67.37, "Sc": 3.26, "Ta": 7.5, "Ti": 20.23, "Zr": 1.63}, "how_its_cells_were_made": "The learned potential PET-MAD-S 1.6 cooled 6 melts of about 99 atoms (starting temperature 2800 to 3400 K) at 61 to 74 K/ps, with its pressure corrected to DFT's, to 45% of their starting temperature, and then to 300 K in a few ps. VASP, in r²SCAN+rVV10 without spin, then relaxed each glass's atoms and volume at 0 K. Springs kept the hot anions from pairing. So fast a quench leaves more disorder than a real glass has, and the composition may really crystallise or unmix.", "cell": "Number 2 of 6. One cell's values scatter about the glass's.", "atoms_in_the_cell": {"O": 68, "Sc": 4, "Ta": 8, "Ti": 20, "Zr": 1}, "structure": {"method": "A learned potential's quench, last relaxed in r²SCAN+rVV10 by our DFT code.", "cubic_cell_side_angstrom": 10.652, "positions_angstrom": {"O": [[6.85, 2.33, 10.35], [1.09, 6.89, 1.43], [5.06, 1.27, 5.84], [3.76, 7.31, 2.01], [8.05, 7.7, 4.53], [4.91, 4.06, 5.92], [7.67, 4.17, 6.28], [10.49, 4.07, 0.11], [3.67, 6.88, 4.87], [6.52, 5.97, 8.71], [5.95, 8.39, 10.22], [1.42, 0.52, 4.56], [4.77, 0.58, 8.53], [10.3, 9.27, 4.89], [0.87, 0.67, 9.1], [10.25, 0.96, 6.64], [7.34, 1.72, 7.02], [9.06, 2.08, 8.96], [1.75, 3.42, 9.02], [4.39, 1.92, 2.53], [6.07, 6.46, 5.81], [7.82, 0.55, 1.43], [1.93, 5.28, 3.57], [6.36, 6.44, 1.97], [2.52, 2.84, 4.88], [3.02, 9.73, 2.43], [7.98, 4.55, 10.01], [9.32, 6.49, 1.97], [6.68, 2.75, 3.86], [3.58, 9.7, 5.13], [5.77, 9.36, 6.67], [5.73, 8.66, 3.82], [10.37, 3.96, 2.99], [8.0, 5.21, 3.82], [1.44, 6.2, 8.72], [10.4, 1.71, 0.66], [0.44, 9.41, 1.78], [5.39, 0.19, 0.9], [4.44, 4.69, 3.17], [2.38, 5.26, 6.39], [8.25, 3.06, 1.75], [5.64, 3.91, 1.05], [0.5, 3.37, 6.48], [4.15, 6.85, 7.7], [9.07, 2.28, 4.88], [9.89, 0.35, 3.28], [10.55, 6.38, 4.5], [2.8, 10.07, 0.06], [8.53, 9.6, 6.51], [1.11, 7.54, 6.52], [0.98, 8.4, 10.08], [7.34, 10.54, 9.31], [9.03, 7.12, 9.63], [7.46, 0.01, 4.52], [5.6, 3.27, 8.45], [2.39, 4.24, 1.15], [2.92, 9.46, 8.0], [9.84, 4.68, 8.08], [3.29, 7.65, 10.02], [9.48, 9.82, 10.44], [8.76, 6.77, 6.88], [10.57, 8.95, 7.94], [2.71, 1.2, 7.15], [3.19, 1.84, 10.4], [1.96, 1.8, 1.89], [4.7, 5.58, 10.35], [8.01, 8.66, 1.57], [1.8, 8.13, 3.92]], "Sc": [[9.97, 7.86, 0.54], [9.58, 10.65, 8.54], [6.33, 2.06, 1.79], [9.23, 2.93, 7.03]], "Ta": [[6.2, 2.76, 5.65], [2.67, 0.47, 9.08], [1.43, 2.98, 0.24], [6.41, 1.47, 8.7], [3.9, 8.44, 3.72], [2.36, 8.25, 0.88], [1.44, 1.79, 5.95], [9.65, 0.18, 1.38]], "Ti": [[8.44, 5.89, 8.64], [4.86, 5.54, 1.69], [4.3, 10.4, 6.62], [6.98, 9.13, 5.31], [0.91, 9.71, 3.62], [1.09, 4.67, 7.88], [5.02, 7.06, 9.32], [6.83, 9.77, 0.32], [9.19, 0.33, 5.08], [8.65, 3.51, 3.48], [7.82, 7.2, 2.69], [1.71, 6.44, 5.06], [0.26, 5.69, 2.81], [7.7, 5.93, 5.52], [6.1, 4.27, 9.89], [4.32, 5.8, 6.25], [9.96, 8.19, 6.41], [1.68, 7.99, 8.42], [3.51, 0.74, 1.41], [8.97, 3.07, 10.58]], "Zr": [[2.93, 3.4, 3.05]]}}, "density": {"method": "The volume that VASP's r²SCAN+rVV10 gave after the learned potential's quench.", "known_error": "It was 4% from the measured density (root mean square) in 45 oxide glasses and dense films.", "g_per_cm3": 5.17}, "thermal_conductivity": {"method": "Calculated by the harmonic theory of Allen and Feldman, in r²SCAN+rVV10 without spin, by our plane-wave PAW DFT code. That relaxed the cell's atoms again at its volume, to 0.003 eV/Å, and found its force constants by perturbation theory, at 500 eV and Γ. They were interpolated to 4×4×4 wavevectors, with the long-ranged forces of the Born charges. A mode's diffusivity sums its couplings to the others by the heat flux, and we gave that sum's delta function a Gaussian's standard deviation of 1.2 meV, which is four spacings of the lower half of the modes. The modes have Bose–Einstein statistics, and the structure is frozen at every temperature. Anharmonicity, the long free paths of sound waves, any electrons' heat and a film's interfaces are left out.", "known_error": "It usually reads low, and it failed its check on films. For about 55 bulk oxide glasses at room temperature, it gave a median 0.8 of the measured value, and 0.65 to 1.1 for eight in ten. About a quarter of those were measured as diffusivities, which we multiplied by our own heat capacities. For 19 oxide and nitride films the median was 0.8 too, but that range was 0.5 to 1.6, and it predicted the changes between one laboratory's films no better than assuming none. In–Zn and In–Ga–Zn oxides read 0.45 to 0.75, and no oxide of Hf or Zr could be checked. Other temperatures are nearly unchecked, and the cold values can be much lower still, as Si₃N₄'s was at 100 K.", "at_300_k_w_per_m_k": 0.994, "along_x_y_and_z_at_300_k_w_per_m_k": [0.962, 1.04, 0.982], "by_temperature_w_per_m_k": {"100 K": 0.448, "150 K": 0.655, "200 K": 0.807, "250 K": 0.916, "300 K": 0.994, "400 K": 1.09, "500 K": 1.15, "600 K": 1.19}}, "dielectric_response": {"method": "Perturbation theory in r²SCAN+rVV10 by our DFT code, on a shifted 2×2×2 mesh, with the ions' part from the harmonic modes at Γ. One soft mode can dominate that part in a cell.", "known_error": "These weren't themselves checked against measurements. In 356 oxide cells both constants were a median 2% above those of a method in VASP, whose static constant erred by about 25% against measured oxides. That one was 1.6 to 1.8 times too high for five of nine films with much La or Zr, and only 0.4 to 0.6 of the four highest measured constants, those of Nb₂O₅, SrTa₂O₆, LaLuO₃ and a bismuth borate.", "electronic_dielectric_constant": 5.05, "static_dielectric_constant": 26.2, "mean_born_charges_e": {"O": -2.59, "Sc": 4.15, "Ta": 6.21, "Ti": 5.21, "Zr": 5.77}}, "run_times": ["r²SCAN+rVV10 relaxation, perturbation theory with a field and Allen–Feldman sums in our DFT code (101 atoms): 677 s on 16 vCPUs (AMD EPYC)."]}